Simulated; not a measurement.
{"material": "amorphous SiO₂/largely crystalline HfO₂ with an oxide layer of 75% Po and 25% Ra", "family": "dipole layers between amorphous silica and largely crystalline hafnia", "design": {"dopant": "Ra", "codopant": "Po", "share": 75}, "added_cations_1e14_per_cm2": {"Po": 5.44, "Ra": 1.81}, "method": "Learned potentials made this structure. NEP89 quenched the two films, and PET-MAD relaxed them, and then, with every mass set to 25 u, melted the middle of the stack at 5000 K, held it at 3200 K for 4.5 ps, cooled it to 1400 K in 9 ps and then to 100 K, and relaxed it. r²SCAN at 500 eV (PAW, Γ point, dipole correction) then relaxed it for up to 12 steps, towards 0.12 eV/Å. Atoms tagged 0 stayed where the potentials put them, and those tagged 2 moved as one body. The undoped stacks' and crystalline oxides' values were calculated beforehand in the DFT code, with the same PAW files. A threshold shift is the vacuum step of a blank, which is the same stack with a layer of HfO₂, less this stack's.", "check_against_measurements": "This method missed its check: for six elements, differences between mean shifts were 0.32 V off, where 0.25 was allowed and predicting no change gives 0.44. That supports a large change's direction, and not its size. The other quantities are unchecked. No measured shift was compared for Po. No measured shift was compared for Ra.", "limits": "There is no silicon channel, gate metal or fixed charge, and the layer was put at the interface by hand. The potentials have no explicit long-range electrostatics. PET-MAD's energies favour large dipoles more than r²SCAN's do, so it probably exaggerates differences between layers. The slab's free faces can set its gap. The melt's height is fixed by an assumed volume for each oxide, which the added thickness mostly repeats.", "note": "This is one small glass. Its step scatters from glass to glass by 0.6 to 1.2 V, depending on the layer, so only the mean of many is a prediction. A state's shares are as the DFT code divides it among the atoms, and another division would give other shares.", "zero_of_the_shifts": "The blank only adds HfO₂ to HfO₂, which should shift nothing, yet its vacuum step lies 0.26 ± 0.05 V from that of the stack with no layer, for an unknown cause. So the zero of these shifts is unsure by about that much, and those from the blank were mostly more negative than the measured ones.", "threshold_shift_of_all_cells_V": {"mean": -1.266, "standard_error": 0.074, "cells": 126, "mean_from_the_stack_with_no_layer": -0.997}, "r2SCAN": {"vacuum_step_hafnia_less_silica_eV": -1.034, "slab_gap_eV": 3.138, "highest_filled_state_shares": {"O": 0.89, "Si": 0.0, "Hf": 0.04, "Ra": 0.0, "Po": 0.07}, "lowest_empty_state_shares": {"O": 0.47, "Si": 0.03, "Hf": 0.01, "Ra": 0.0, "Po": 0.49}, "threshold_shift_V": -0.394, "largest_force_left_eV_per_angstrom": 0.096, "dopants": {"Po": {"effective_coordination_number": 4.16, "oxygen_bond_angstrom": 2.117, "share_of_its_oxygens_on_Si": 0.32, "share_of_its_oxygens_on_Hf": 0.64}, "Ra": {"effective_coordination_number": 7.42, "oxygen_bond_angstrom": 2.938, "share_of_its_oxygens_on_Si": 0.42, "share_of_its_oxygens_on_Hf": 0.74}}, "Si_O_Si_bridges": 41, "oxygens_on_one_Si": 14, "O_O_bonds": 0}, "structure_from_the_learned_potentials": {"cell_angstrom": [10.5, 10.5, 30.0], "elements": "O Si Si Si O O O Si O O O Si Si O Si O Si Si Si O Si O O Si O O O Si Si O O O O O Si O O Si O O Si O O O O Si O O Si O O O O Si O Si O O O Si Si O O Si O O O O O O O O O O O O O O O Hf O O O Hf O O O Hf O O Hf O Hf O O O O Hf O O O Hf O O Hf O O Hf Hf Hf O O O Hf O Hf O O O O O Hf Hf Hf Hf O O O Hf Hf O O Hf O O O Hf Hf Hf O Hf O O O Ra O O Po O O Ra Po O O O O O O O Po O O Po Po Po O", "tags": "0011110000011011100100011010011000111010011111001101010011111000110111101221211111121212122121112112222112212112212122121212211112221222112122211111111111111111111111", "positions_angstrom": [[3.377, 3.662, 6.02], [4.443, 4.417, 7.004], [7.207, 6.64, 9.135], [4.244, 0.862, 12.507], [8.157, 6.023, 16.001], [0.504, 6.722, 12.454], [4.053, 10.207, 8.468], [3.452, 9.07, 7.465], [10.32, 10.194, 5.833], [0.429, 7.787, 7.116], [9.6, 4.135, 7.331], [4.017, 8.468, 12.101], [4.922, 10.088, 9.856], [0.727, 4.237, 5.376], [6.804, 1.522, 14.098], [4.359, 0.736, 10.88], [0.927, 7.998, 11.499], [1.226, 7.245, 8.465], [0.24, 4.218, 8.45], [7.272, 10.489, 14.146], [5.361, 7.169, 6.948], [0.87, 9.965, 8.288], [9.397, 2.346, 5.342], [2.092, 4.206, 15.847], [0.681, 1.324, 10.172], [4.699, 8.564, 6.561], [7.799, 9.365, 11.683], [9.644, 3.925, 5.744], [10.428, 0.563, 8.963], [0.133, 9.32, 11.856], [9.084, 10.376, 9.546], [4.219, 6.012, 6.881], [7.773, 5.666, 7.975], [6.551, 6.678, 5.956], [0.817, 2.807, 10.82], [3.751, 5.411, 10.992], [10.356, 3.76, 9.911], [0.819, 9.331, 6.788], [2.859, 1.592, 13.005], [2.749, 7.837, 8.303], [1.814, 3.294, 6.222], [8.134, 7.895, 9.559], [3.596, 3.803, 16.208], [4.215, 9.796, 13.051], [7.949, 3.556, 11.389], [2.12, 1.525, 14.507], [6.019, 4.172, 6.611], [0.948, 5.666, 8.561], [7.885, 9.434, 10.059], [6.508, 10.132, 9.515], [9.992, 1.498, 7.71], [1.499, 10.173, 17.241], [1.41, 1.772, 5.812], [3.82, 4.008, 10.148], [2.364, 9.515, 6.337], [7.235, 5.285, 6.466], [2.482, 8.199, 11.853], [2.408, 3.242, 10.635], [0.719, 7.706, 9.934], [8.944, 3.488, 12.707], [6.544, 4.323, 11.19], [4.112, 3.984, 8.528], [5.928, 7.349, 8.476], [10.37, 1.303, 6.128], [6.819, 5.688, 10.368], [10.458, 2.917, 12.234], [1.483, 3.366, 7.82], [1.442, 2.95, 14.993], [4.745, 8.687, 10.685], [5.297, 3.415, 10.658], [2.08, 5.495, 14.756], [8.346, 4.826, 5.349], [6.416, 7.965, 15.76], [3.449, 5.287, 22.84], [10.448, 0.036, 22.837], [8.732, 1.436, 21.077], [6.947, 7.814, 22.65], [5.432, 3.907, 20.492], [0.211, 1.708, 18.873], [3.58, 7.87, 20.471], [5.149, 6.58, 20.893], [1.801, 1.455, 20.976], [3.387, 9.505, 19.272], [10.449, 3.813, 24.226], [0.775, 9.361, 19.994], [8.697, 2.52, 24.597], [1.249, 8.108, 15.404], [1.698, 1.15, 23.12], [6.32, 2.215, 15.473], [5.197, 7.772, 24.605], [3.449, 3.812, 24.222], [5.317, 5.601, 14.962], [5.2, 1.149, 23.12], [3.53, 1.579, 18.887], [1.764, 6.789, 20.953], [8.656, 8.967, 20.391], [3.447, 2.561, 22.636], [7.709, 7.625, 17.243], [5.119, 1.422, 20.956], [1.702, 4.96, 24.656], [3.448, 0.034, 22.834], [8.698, 6.405, 23.137], [1.697, 2.519, 24.59], [9.164, 0.669, 16.67], [1.665, 5.508, 19.005], [8.698, 10.216, 24.654], [10.449, 5.289, 22.844], [7.024, 7.781, 20.487], [10.447, 9.069, 24.232], [1.744, 0.299, 19.109], [6.933, 9.191, 18.488], [5.198, 2.518, 24.592], [10.441, 2.565, 22.639], [0.047, 9.807, 15.999], [5.199, 4.958, 24.655], [10.31, 7.696, 20.514], [10.439, 7.816, 22.651], [8.696, 7.773, 24.612], [8.661, 3.647, 19.781], [6.947, 2.562, 22.637], [1.397, 4.015, 20.395], [8.698, 1.152, 23.122], [7.101, 2.627, 20.508], [5.2, 6.401, 23.133], [6.95, 3.812, 24.225], [9.374, 8.679, 17.408], [5.4, 9.057, 20.625], [5.088, 0.284, 17.301], [5.172, 0.099, 19.298], [3.448, 9.068, 24.229], [6.95, 5.288, 22.842], [1.699, 10.215, 24.651], [10.34, 2.724, 20.502], [5.197, 10.214, 24.651], [1.696, 7.773, 24.604], [8.7, 4.96, 24.658], [4.737, 2.148, 16.692], [3.395, 2.783, 20.504], [6.948, 9.067, 24.231], [3.369, 4.203, 19.03], [1.698, 6.402, 23.134], [6.949, 0.034, 22.837], [3.446, 7.812, 22.648], [8.629, 6.581, 21.115], [3.776, 8.831, 16.114], [8.984, 4.834, 13.582], [9.387, 8.681, 14.39], [4.092, 5.231, 13.174], [10.466, 6.477, 18.959], [5.535, 1.664, 13.059], [8.796, 3.445, 16.901], [0.21, 6.636, 14.477], [3.232, 6.823, 18.757], [0.915, 0.438, 14.523], [4.626, 7.244, 13.015], [1.191, 4.658, 17.125], [3.358, 1.163, 15.488], [5.966, 3.459, 17.852], [7.132, 6.578, 18.81], [9.124, 10.208, 13.017], [6.975, 1.237, 19.076], [6.087, 4.819, 12.692], [8.685, 10.428, 18.697], [7.004, 6.522, 14.331], [5.199, 5.108, 18.831], [8.187, 2.329, 13.621]]}, "structure_after_r2SCAN": {"cell_angstrom": [10.5, 10.5, 30.0], "elements": "O Si Si Si O O O Si O O O Si Si O Si O Si Si Si O Si O O Si O O O Si Si O O O O O Si O O Si O O Si O O O O Si O O Si O O O O Si O Si O O O Si Si O O Si O O O O O O O O O O O O O O O Hf O O O Hf O O O Hf O O Hf O Hf O O O O Hf O O O Hf O O Hf O O Hf Hf Hf O O O Hf O Hf O O O O O Hf Hf Hf Hf O O O Hf Hf O O Hf O O O Hf Hf Hf O Hf O O O Ra O O Po O O Ra Po O O O O O O O Po O O Po Po Po O", "tags": "0011110000011011100100011010011000111010011111001101010011111000110111101221211111121212122121112112222112212112212122121212211112221222112122211111111111111111111111", "positions_angstrom": [[3.377, 3.662, 6.02], [4.443, 4.417, 7.004], [7.222, 6.657, 9.126], [4.341, 0.867, 12.454], [8.39, 5.965, 15.896], [0.708, 6.652, 12.422], [4.053, 10.207, 8.468], [3.452, 9.07, 7.465], [10.32, 10.194, 5.833], [0.429, 7.787, 7.116], [9.6, 4.135, 7.331], [4.038, 8.49, 12.058], [4.961, 10.082, 9.824], [0.727, 4.237, 5.376], [6.901, 1.494, 14.015], [4.418, 0.745, 10.832], [0.963, 7.979, 11.478], [1.226, 7.245, 8.465], [0.24, 4.218, 8.45], [7.313, 10.45, 14.127], [5.361, 7.169, 6.948], [0.87, 9.965, 8.288], [9.397, 2.346, 5.342], [2.293, 4.093, 15.779], [0.746, 1.299, 10.142], [4.699, 8.564, 6.561], [7.801, 9.381, 11.692], [9.644, 3.925, 5.744], [10.428, 0.563, 8.963], [0.05, 9.211, 11.849], [9.098, 10.404, 9.585], [4.219, 6.012, 6.881], [7.773, 5.666, 7.975], [6.551, 6.678, 5.956], [0.902, 2.777, 10.786], [3.814, 5.371, 11.037], [10.41, 3.734, 9.913], [0.819, 9.331, 6.788], [2.985, 1.622, 12.972], [2.749, 7.837, 8.303], [1.814, 3.294, 6.222], [8.149, 7.913, 9.548], [3.828, 3.734, 16.027], [4.304, 9.809, 13.006], [8.042, 3.534, 11.327], [2.287, 1.436, 14.482], [6.019, 4.172, 6.611], [0.948, 5.666, 8.561], [7.903, 9.444, 10.068], [6.542, 10.139, 9.482], [9.992, 1.498, 7.71], [1.82, 10.047, 17.107], [1.41, 1.772, 5.812], [3.884, 4.003, 10.151], [2.364, 9.515, 6.337], [7.235, 5.285, 6.466], [2.496, 8.369, 11.753], [2.482, 3.214, 10.617], [0.708, 7.698, 9.921], [9.051, 3.433, 12.632], [6.635, 4.31, 11.156], [4.112, 3.984, 8.528], [5.928, 7.349, 8.476], [10.37, 1.303, 6.128], [6.882, 5.702, 10.37], [10.561, 2.851, 12.202], [1.483, 3.366, 7.82], [1.572, 2.817, 15.028], [4.806, 8.681, 10.658], [5.382, 3.417, 10.613], [2.184, 5.322, 14.626], [8.346, 4.826, 5.349], [6.702, 7.979, 15.713], [3.834, 5.132, 22.712], [10.833, -0.119, 22.709], [9.11, 1.256, 20.928], [7.333, 7.659, 22.522], [5.808, 3.776, 20.382], [0.465, 1.518, 18.763], [3.98, 7.745, 20.361], [5.534, 6.436, 20.774], [2.185, 1.322, 20.819], [3.736, 9.433, 19.24], [10.834, 3.658, 24.098], [1.004, 9.31, 19.78], [9.082, 2.364, 24.469], [1.45, 7.967, 15.2], [2.084, 0.995, 22.992], [6.48, 2.214, 15.377], [5.583, 7.617, 24.477], [3.834, 3.657, 24.095], [5.472, 5.705, 14.926], [5.585, 0.994, 22.992], [3.887, 1.522, 18.703], [2.144, 6.686, 20.823], [8.997, 8.861, 20.319], [3.832, 2.406, 22.508], [8.022, 7.614, 17.184], [5.492, 1.273, 20.803], [2.088, 4.804, 24.529], [3.834, -0.121, 22.706], [9.084, 6.25, 23.009], [2.083, 2.364, 24.462], [9.457, 0.495, 16.593], [2.041, 5.417, 18.933], [9.084, 10.061, 24.526], [10.834, 5.134, 22.716], [7.398, 7.646, 20.385], [10.833, 8.914, 24.104], [2.112, 0.181, 18.964], [7.274, 9.099, 18.422], [5.584, 2.363, 24.464], [10.826, 2.409, 22.511], [0.33, 9.652, 15.925], [5.584, 4.803, 24.527], [10.665, 7.594, 20.401], [10.825, 7.661, 22.523], [9.081, 7.618, 24.484], [9.015, 3.524, 19.715], [7.332, 2.407, 22.509], [1.746, 3.884, 20.278], [9.083, 0.997, 22.994], [7.457, 2.498, 20.403], [5.586, 6.246, 23.005], [7.335, 3.656, 24.097], [9.756, 8.516, 17.35], [5.773, 8.922, 20.513], [5.417, 0.19, 17.169], [5.589, -0.052, 19.149], [3.834, 8.912, 24.101], [7.336, 5.132, 22.714], [2.085, 10.059, 24.523], [10.693, 2.604, 20.389], [5.583, 10.059, 24.524], [2.081, 7.618, 24.476], [9.086, 4.805, 24.53], [4.93, 2.063, 16.664], [3.78, 2.662, 20.375], [7.334, 8.912, 24.103], [3.741, 4.115, 18.933], [2.084, 6.247, 23.006], [7.335, -0.121, 22.709], [3.832, 7.657, 22.52], [9.014, 6.445, 20.979], [4.059, 8.798, 15.902], [9.137, 4.757, 13.522], [9.44, 8.564, 14.38], [4.266, 5.232, 13.188], [10.862, 6.406, 18.855], [5.656, 1.66, 12.962], [8.929, 3.184, 16.705], [0.39, 6.476, 14.413], [3.644, 6.712, 18.648], [1.108, 0.329, 14.43], [4.569, 7.26, 12.999], [1.48, 4.581, 17.081], [3.558, 1.077, 15.42], [6.239, 3.354, 17.731], [7.47, 6.467, 18.689], [9.145, 10.114, 13.063], [7.388, 1.146, 18.927], [6.214, 4.799, 12.665], [9.131, 10.356, 18.689], [7.208, 6.543, 14.341], [5.562, 5.01, 18.733], [8.31, 2.235, 13.511]]}, "run_times": ["melt and quench of 2 cells with the learned potential PET-MAD, 64 runs (166 atoms): 2,063 to 6,003 s each on 4 vCPUs (AMD EPYC, Intel Xeon).", "r²SCAN relaxation, 128 runs (166 atoms): 557 to 3,109 s each on 16 vCPUs (AMD EPYC, Intel Xeon).", "HSE06 single point, 4 runs (166 atoms): 847 to 1,569 s each on 16 vCPUs (AMD EPYC, Intel Xeon)."]}